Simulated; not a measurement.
{"formula": "Ca3Mg2Ga", "space_group": "Cmmm", "property": "optical response and colour of a metal", "method": {"name": "r²SCAN", "program": "dft", "known_error": "In our tests on 21 metals, its reflectance near 633 nm missed the measured one by 4 percentage points in the median, but by 19 to 28 in copper, TiN and AuAl₂, and in an earlier test by 38 in VN."}, "notes": ["The spectrum is that of independent particles, without local fields or spin–orbit coupling. The free electrons' damping isn't calculated, but taken as 0.1 eV. The transitions between bands are smeared by 0.1 eV, and their lifetimes, which would smooth peaks and dips, are left out.", "A reflectance is a flat surface's at normal incidence, and the colour is that of its mirror reflection in daylight. They and ε are means over polarisations. The film is free-standing and has that mean ε, and the sunlight is AM1.5G. The sphere is far smaller than the wavelength, and a value for a range is a mean over photon energy.", "The lowest plasmon is taken as the first energy at which ε₁ rises through zero with an ε₂ under 2, or under 5 if that zero is sharp. The strongest peak of energy loss can lie far higher. Over 8 eV ε₁ often grazes zero, so the plasmon can be many eV wide, and another zero could have counted. Its energy hasn't been tested against measurement."], "values": {"unscreened_plasma_energy_of_free_electrons_eV": 3.67, "least_unscreened_plasma_energy_over_polarisations_eV": 3.53, "polarisation_of_plasmon_and_onset": "none, as they are those of the mean ε", "lowest_plasmon_eV": 10.44, "interband_onset_eV": null, "reflectance_percent": {"450 nm": 59, "550 nm": 59, "633 nm": 60, "650 nm": 60}, "permittivity_at_633_nm": {"ε1": -6.8, "ε2": 12}, "interband_ε2": {"0.5 eV": 111, "0.75 eV": 41, "1 eV": 16, "1.25 eV": 12, "1.5 eV": 14, "2 eV": 12, "3 eV": 6.3, "5 eV": 2.8}, "plasmonic_quality_−ε1/ε2_at_633_nm": 0.57, "colour_CIELAB": {"L*": 81, "a*": -1, "b*": 1, "C*": 1}, "sunlight_absorbed_by_an_opaque_piece_percent": 33, "daylight_through_a_10_nm_film_percent": 36, "width_of_hyperbolic_range_eV": 0.0, "absorption_of_a_small_sphere_in_water_um2_per_um3": {"400 to 700 nm": 30, "700 to 1350 nm": 7.0}, "mean_interband_ε2_from_800_to_2500_nm": 32}, "structure": {"cell": {"a": 5.363, "b": 16.226, "c": 7.861}, "sites": [["Ca", "4k", 0, 0, 0.2624], ["Ca", "8n", 0, 0.3267, 0.2751], ["Mg", "2b", 0.5, 0, 0], ["Mg", "2c", 0.5, 0, 0.5], ["Mg", "4i", 0, 0.1656, 0], ["Ga", "4j", 0, 0.1552, 0.5]], "relaxed_in": "r²SCAN", "starting_structure": "a calculated one from the Alexandria database"}, "ground_state": {"method": "r²SCAN", "program": "dft", "energy_above_hull_meV_per_atom": 49, "magnetic_order": "none"}, "notes_on_the_results": {"notes": ["The free electrons' plasma energy is 3.67 eV (3.8 along a, 3.7 along b and 3.5 along c). With the transitions between bands, the lowest plasmon lies at 10.44 eV, where the mean ε₁ rises through zero and ε₂, with the free electrons' part, is 0.18.", "The mean ε₂ of the transitions between bands is already over 1 at 0.3 eV, the lowest energy that is looked at, so no onset is given. A clear window, in which it stays under 1 just above the plasmon, is looked for only where the plasmon lies under 5 eV.", "At 633 nm, depending on the polarisation, it reflects 57% along a, 61% along b and 61% along c, a contrast of 5 points by the unrounded values.", "The absorption of a small sphere of it in water has no strong, clear peak between 0.5 and 5 eV, but rises to 142 μm² per μm³ by 5 eV. The sphere's plasmon needs ε₁ near −3.5 and a small ε₂."]}, "run_times": {"this_property": ["r²SCAN single point with independent-particle optics (12 atoms, 200 k-points, 100-point k-mesh for the optics, 188 bands, k·p interpolation between the k-points): 2.0 min on 4 vCPUs (AMD EPYC)."]}}